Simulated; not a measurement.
{"formula": "Y2ScRh3", "space_group": "Cmmm", "property": "optical response and colour of a metal", "method": {"name": "r²SCAN", "program": "dft", "known_error": "In our tests on 21 metals, its reflectance near 633 nm missed the measured one by 4 percentage points in the median, but by 19 to 28 in copper, TiN and AuAl₂, and in an earlier test by 38 in VN."}, "notes": ["The spectrum is that of independent particles, without local fields or spin–orbit coupling. The free electrons' damping isn't calculated, but taken as 0.1 eV. The transitions between bands are smeared by 0.1 eV, and their lifetimes, which would smooth peaks and dips, are left out.", "A reflectance is a flat surface's at normal incidence, and the colour is that of its mirror reflection in daylight. They and ε are means over polarisations. The film is free-standing and has that mean ε, and the sunlight is AM1.5G. The sphere is far smaller than the wavelength, and a value for a range is a mean over photon energy. The dip is the lowest clear local minimum from 390 to 750 nm, and its place is only rough.", "The lowest plasmon is taken as the first energy at which ε₁ rises through zero with an ε₂ under 2, or under 5 if that zero is sharp. The strongest peak of energy loss can lie far higher. Over 8 eV ε₁ often grazes zero, so the plasmon can be many eV wide, and another zero could have counted. Its energy hasn't been tested against measurement."], "structure": {"cell": {"a": 4.745, "b": 14.201, "c": 3.35}, "sites": [["Y", "4i", 0, 0.3354, 0], ["Sc", "2a", 0, 0, 0], ["Rh", "2c", 0.5, 0, 0.5], ["Rh", "4j", 0, 0.1589, 0.5]], "relaxed_in": "r²SCAN", "starting_structure": "a calculated one from the Alexandria database"}, "values": {"unscreened_plasma_energy_of_free_electrons_eV": 4.53, "least_unscreened_plasma_energy_over_polarisations_eV": 4.14, "polarisation_of_plasmon_and_onset": "along a", "lowest_plasmon_eV": 11.3, "interband_onset_eV": null, "reflectance_percent": {"450 nm": 29, "550 nm": 45, "633 nm": 53, "650 nm": 55}, "permittivity_at_633_nm": {"ε1": -4.1, "ε2": 9.7}, "dip_in_reflectance": {"wavelength_nm": 450, "reflectance_percent": 29}, "interband_ε2": {"0.5 eV": 80, "0.75 eV": 43, "1 eV": 34, "1.25 eV": 19, "1.5 eV": 14, "2 eV": 9.4, "3 eV": 7.9, "5 eV": 10}, "plasmonic_quality_−ε1/ε2_at_633_nm": 0.43, "colour_CIELAB": {"L*": 72, "a*": 3, "b*": 18, "C*": 18}, "sunlight_absorbed_by_an_opaque_piece_percent": 41, "daylight_through_a_10_nm_film_percent": 45, "width_of_hyperbolic_range_eV": 0.0, "absorption_of_a_small_sphere_in_water_um2_per_um3": {"400 to 700 nm": 23, "700 to 1350 nm": 6.3}, "mean_interband_ε2_from_800_to_2500_nm": 34}, "ground_state": {"method": "r²SCAN", "program": "dft", "energy_above_hull_meV_per_atom": 30, "magnetic_order": "none"}, "notes_on_the_results": {"notes": ["The free electrons' plasma energy is 4.53 eV (4.8 along a, 4.6 along b and 4.1 along c). The plasmon is given for light polarised along a, where the crystal conducts best. That polarisation's ε₁ first rises through zero at 2.42 eV, but with an ε₂ of 7.2 that is too damped to count as a plasmon. The lowest zero that is sharp, or has little loss, is the plasmon at 11.30 eV.", "Up to 8 eV, the mean ε₂ of the transitions between bands has a local peak of 15 at 4.3 eV. For light polarised along a, the ε₂ of the transitions between bands is already over 1 at 0.3 eV, the lowest energy that is looked at, so no onset is given. A clear window, in which it stays under 1 just above the plasmon, is looked for only where the plasmon lies under 5 eV.", "Between 0.5 and 5 eV, a small sphere of it in water absorbs with its most prominent peak at 2.38 eV, where its cross-section for each volume is 31 μm² per μm³ and ε is −0.94 + 6.9i for the polarisation that absorbs most. By 5 eV that cross-section has risen further, to 53. The sphere's plasmon needs ε₁ near −3.5 and a small ε₂.", "From 4.40 eV to 4.52 eV, ε₁ is negative for one polarisation and positive for another. But to count as hyperbolic it has to be larger in size than ε₂ in both, and no such range is 0.05 eV wide. Within that stretch it comes nearest at 4.44 eV, where ε is −0.93 + 15i along a, 0.16 + 16i along b and 0.76 + 13i along c."]}, "run_times": {"this_property": ["r²SCAN single point with independent-particle optics (6 atoms, 486 k-points, 108 bands, k·p interpolation between the k-points): 1.7 min on 4 vCPUs (Intel Xeon)."]}}